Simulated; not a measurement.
{"material": "amorphous SiO₂/largely crystalline HfO₂ with an oxide layer of 75% Zr and 25% Pm", "family": "dipole layers between amorphous silica and largely crystalline hafnia", "design": {"dopant": "Zr", "codopant": "Pm", "share": 25}, "added_cations_1e14_per_cm2": {"Pm": 1.81, "Zr": 5.44}, "method": "Learned potentials made this structure. NEP89 quenched the two films, and PET-MAD relaxed them, and then, with every mass set to 25 u, melted the middle of the stack at 5000 K, held it at 3200 K for 4.5 ps, cooled it to 1400 K in 9 ps and then to 100 K, and relaxed it. r²SCAN in our DFT code at 500 eV (PAW, Γ point, dipole correction) then relaxed it for up to 12 steps, towards 0.12 eV/Å. Atoms tagged 0 stayed where the potentials put them, and those tagged 2 moved as one body. The undoped stacks' and crystalline oxides' values were calculated beforehand in our DFT code, with the same PAW files. A threshold shift is the vacuum step of a blank, which is the same stack with a layer of HfO₂, less this stack's. The learned potential is poor for open 4f shells, so it melted La in place of Pm, and only the DFT relaxation tells the two apart. There Pm is trivalent, with its 4f electrons held in the core, so their levels are left out of the gap.", "check_against_measurements": "This method missed its check: for six elements, differences between mean shifts were 0.32 V off, where 0.25 was allowed and predicting no change gives 0.44. That supports a large change's direction, and not its size. The other quantities are unchecked. No measured shift was compared for Pm. No measured shift was compared for Zr.", "limits": "There is no silicon channel, gate metal or fixed charge, and the layer was put at the interface by hand. The potentials have no explicit long-range electrostatics. PET-MAD's energies favour large dipoles more than r²SCAN's do, so it probably exaggerates differences between layers. The slab's free faces can set its gap. The melt's height is fixed by an assumed volume for each oxide, which the added thickness mostly repeats.", "note": "This is one small glass. Its step scatters from glass to glass by 0.6 to 1.2 V, depending on the layer, so only the mean of many is a prediction. A state's shares are as our DFT code divides it among the atoms, and another division would give other shares.", "caution": "Some of these results are doubtful; see the notes after them.", "zero_of_the_shifts": "The blank only adds HfO₂ to HfO₂, which should shift nothing, yet its vacuum step lies 0.26 ± 0.05 V from that of the stack with no layer, for an unknown cause. So the zero of these shifts is unsure by about that much, and those from the blank were mostly more negative than the measured ones. This layer's mean shift is negative from the blank and positive from the stack with no layer, so the calculation doesn't show which way it moves a threshold.", "threshold_shift_of_all_cells_V": {"mean": -0.224, "standard_error": 0.069, "cells": 126, "mean_from_the_stack_with_no_layer": 0.037}, "r2SCAN": {"vacuum_step_hafnia_less_silica_eV": -0.649, "slab_gap_eV": 4.367, "highest_filled_state_shares": {"O": 0.96, "Si": 0.0, "Hf": 0.02, "Zr": 0.01, "Pm": 0.0}, "lowest_empty_state_shares": {"O": 0.39, "Si": 0.0, "Hf": 0.6, "Zr": 0.01, "Pm": 0.0}, "threshold_shift_V": -0.733, "largest_force_left_eV_per_angstrom": 0.897, "dopants": {"Pm": {"effective_coordination_number": 5.44, "oxygen_bond_angstrom": 2.385, "share_of_its_oxygens_on_Si": 0.4, "share_of_its_oxygens_on_Hf": 0.5}, "Zr": {"effective_coordination_number": 4.91, "oxygen_bond_angstrom": 2.06, "share_of_its_oxygens_on_Si": 0.3, "share_of_its_oxygens_on_Hf": 0.57}}, "Si_O_Si_bridges": 44, "oxygens_on_one_Si": 8, "O_O_bonds": 0}, "structure_from_the_learned_potentials": {"cell_angstrom": [10.5, 10.5, 29.0], "elements": "O O O O O O O O Si O Si O O O Si O Si O O Si O Si O O Si Si Si O O O Si O O O Si O Si O O O Si O O O O O O O O Si Si Si Si O Si O O O O Si O O Si O Si O Si O O O Si Si Hf O O Hf Hf O O O O Hf O O O O O Hf O Hf O O O O Hf O O Hf O Hf O Hf O O O O O O Hf O O O O Hf Hf Hf O Hf O O Hf O O O Hf O Hf O O O Hf Hf O O Hf O Hf O O O Hf O Hf O Zr Pm O O Zr O O Zr Zr O O O Pm O O Zr O O O O O Zr O", "tags": "00101010110110110010100000011110010101010110100010100010111100111010101121212222121221211112112121121212221122221211212211212212212211211112121111111111111111111111111", "positions_angstrom": [[5.346, 7.885, 5.393], [6.791, 5.822, 5.794], [8.175, 10.033, 10.146], [0.037, 2.566, 6.609], [7.915, 8.268, 12.054], [3.437, 4.273, 8.028], [1.445, 5.361, 11.324], [1.665, 0.792, 5.641], [4.811, 0.165, 12.389], [6.673, 1.715, 10.025], [1.586, 2.216, 6.403], [7.22, 5.069, 9.684], [3.507, 9.768, 12.011], [2.336, 8.826, 7.14], [7.914, 0.923, 9.375], [2.116, 3.197, 10.184], [7.77, 0.373, 6.242], [4.191, 5.452, 5.77], [7.503, 5.793, 12.161], [1.474, 7.513, 7.616], [5.604, 3.896, 11.246], [8.383, 5.905, 6.063], [7.542, 0.557, 7.837], [5.347, 9.317, 7.59], [9.937, 8.491, 5.853], [5.214, 8.133, 8.704], [2.143, 9.734, 5.778], [8.122, 3.366, 11.545], [5.097, 0.363, 13.944], [6.022, 9.899, 11.64], [9.454, 3.062, 10.684], [5.153, 6.782, 7.789], [8.458, 3.424, 7.929], [2.215, 3.514, 13.005], [2.932, 2.97, 8.843], [4.626, 1.63, 11.768], [5.375, 6.476, 6.192], [9.443, 6.727, 13.676], [8.534, 5.994, 7.688], [3.978, 8.22, 9.806], [9.028, 3.075, 6.431], [10.339, 2.088, 14.551], [9.753, 4.428, 9.782], [8.937, 9.77, 5.943], [1.94, 7.828, 11.586], [9.098, 7.178, 5.317], [3.725, 9.862, 5.337], [1.899, 6.135, 6.836], [9.267, 1.761, 9.745], [8.52, 4.809, 8.799], [7.144, 9.046, 10.876], [2.922, 4.879, 6.597], [5.168, 9.394, 5.961], [10.449, 7.977, 7.308], [0.23, 0.622, 15.153], [0.84, 8.941, 5.074], [6.509, 8.123, 9.694], [0.146, 2.963, 11.723], [10.036, 0.798, 16.665], [1.54, 3.773, 11.583], [6.382, 10.398, 5.528], [2.355, 1.893, 7.79], [3.532, 8.255, 11.404], [4.361, 2.378, 9.304], [7.074, 4.56, 11.22], [8.192, 1.866, 5.734], [5.33, 2.42, 10.566], [2.261, 3.598, 5.805], [1.394, 7.084, 9.188], [8.988, 4.465, 5.579], [0.995, 6.786, 10.732], [8.741, 6.89, 12.257], [3.95, 2.414, 23.501], [5.318, 3.002, 17.341], [2.661, 4.167, 23.871], [5.389, 7.617, 18.675], [1.285, 4.166, 22.401], [0.163, 9.416, 22.104], [7.942, 5.909, 21.91], [7.937, 9.411, 21.91], [3.6, 2.818, 15.38], [3.947, 9.414, 23.501], [5.036, 5.55, 15.24], [5.416, 5.915, 22.103], [5.101, 7.664, 23.922], [4.176, 3.779, 19.951], [2.689, 9.414, 21.918], [5.677, 2.522, 19.283], [6.679, 7.601, 20.289], [0.442, 4.344, 18.438], [1.615, 0.659, 20.373], [7.907, 7.662, 23.862], [6.873, 0.978, 20.158], [6.919, 6.263, 18.0], [1.284, 7.667, 22.402], [9.468, 4.307, 19.992], [2.656, 0.664, 23.872], [3.029, 9.649, 19.74], [1.198, 8.89, 19.366], [3.953, 5.914, 23.499], [9.209, 7.555, 19.812], [6.536, 4.165, 22.396], [3.86, 7.57, 20.129], [10.347, 7.666, 23.926], [5.103, 4.164, 23.923], [2.659, 7.667, 23.874], [4.174, 1.112, 19.7], [1.85, 0.581, 15.225], [9.195, 9.414, 23.493], [2.692, 5.918, 21.917], [0.165, 2.416, 22.105], [5.411, 9.416, 22.106], [1.611, 4.178, 20.339], [9.197, 2.415, 23.494], [3.015, 9.794, 16.452], [0.329, 0.258, 18.606], [5.099, 0.665, 23.925], [2.557, 2.389, 19.672], [7.906, 0.667, 23.858], [10.346, 0.665, 23.922], [0.046, 7.618, 18.104], [9.352, 9.374, 18.11], [7.908, 4.167, 23.871], [9.461, 7.543, 16.227], [6.528, 0.666, 22.393], [7.939, 2.423, 21.91], [8.048, 9.328, 19.734], [0.168, 5.917, 22.11], [10.35, 4.163, 23.924], [2.463, 3.727, 18.019], [1.282, 0.666, 22.4], [9.197, 5.913, 23.496], [9.909, 6.958, 11.078], [1.293, 8.6, 16.722], [6.531, 7.666, 22.392], [6.866, 4.011, 20.188], [3.113, 5.606, 19.773], [7.992, 4.377, 15.559], [2.289, 0.484, 18.028], [2.691, 2.412, 21.919], [8.117, 5.814, 19.688], [5.413, 2.416, 22.105], [8.755, 2.368, 19.975], [9.386, 0.427, 20.073], [7.939, 6.198, 16.223], [7.981, 9.645, 16.109], [7.385, 1.404, 15.529], [10.055, 9.802, 14.527], [3.913, 4.541, 16.613], [3.928, 8.901, 18.063], [4.473, 7.354, 12.381], [4.993, 7.268, 14.35], [8.836, 2.719, 16.231], [0.143, 3.659, 16.543], [1.425, 6.189, 18.728], [2.213, 5.064, 15.543], [0.758, 7.775, 14.593], [8.046, 2.527, 18.118], [3.505, 8.286, 15.099], [5.342, 1.677, 15.52], [9.415, 5.736, 17.936], [6.777, 7.703, 15.277], [0.266, 2.318, 18.991], [6.754, 9.127, 18.189], [4.828, 0.216, 16.547], [1.683, 3.258, 14.913], [4.278, 5.946, 18.111]]}, "structure_after_r2SCAN": {"cell_angstrom": [10.5, 10.5, 29.0], "elements": "O O O O O O O O Si O Si O O O Si O Si O O Si O Si O O Si Si Si O O O Si O O O Si O Si O O O Si O O O O O O O O Si Si Si Si O Si O O O O Si O O Si O Si O Si O O O Si Si Hf O O Hf Hf O O O O Hf O O O O O Hf O Hf O O O O Hf O O Hf O Hf O Hf O O O O O O Hf O O O O Hf Hf Hf O Hf O O Hf O O O Hf O Hf O O O Hf Hf O O Hf O Hf O O O Hf O Hf O Zr Pm O O Zr O O Zr Zr O O O Pm O O Zr O O O O O Zr O", "tags": "00101010110110110010100000011110010101010110100010100010111100111010101121212222121221211112112121121212221122221211212211212212212211211112121111111111111111111111111", "positions_angstrom": [[5.346, 7.885, 5.393], [6.791, 5.822, 5.794], [8.166, 10.037, 10.157], [0.037, 2.566, 6.609], [7.971, 8.209, 12.05], [3.437, 4.273, 8.028], [1.427, 5.367, 11.378], [1.665, 0.792, 5.641], [4.836, 0.019, 12.471], [6.635, 1.705, 10.013], [1.586, 2.216, 6.403], [7.215, 5.037, 9.701], [3.535, 9.668, 12.025], [2.336, 8.826, 7.14], [7.9, 0.927, 9.383], [1.849, 3.281, 9.96], [7.77, 0.373, 6.242], [4.191, 5.452, 5.77], [7.522, 5.811, 12.17], [1.474, 7.513, 7.616], [5.624, 3.865, 11.336], [8.383, 5.905, 6.063], [7.542, 0.557, 7.837], [5.347, 9.317, 7.59], [9.937, 8.491, 5.853], [5.214, 8.133, 8.704], [2.143, 9.734, 5.778], [8.128, 3.361, 11.578], [5.093, 0.075, 14.045], [6.074, 9.798, 11.724], [9.46, 3.065, 10.712], [5.153, 6.782, 7.789], [8.458, 3.424, 7.929], [2.557, 3.354, 12.654], [2.932, 2.97, 8.843], [4.783, 1.527, 11.93], [5.375, 6.476, 6.192], [9.682, 6.563, 13.528], [8.534, 5.994, 7.688], [3.935, 8.29, 9.711], [9.028, 3.075, 6.431], [10.936, 1.868, 14.093], [9.731, 4.433, 9.802], [8.937, 9.77, 5.943], [2.008, 7.764, 11.586], [9.098, 7.178, 5.317], [3.725, 9.862, 5.337], [1.899, 6.135, 6.836], [9.247, 1.767, 9.773], [8.52, 4.809, 8.799], [7.179, 9.005, 10.879], [2.922, 4.879, 6.597], [5.168, 9.394, 5.961], [10.449, 7.977, 7.308], [0.912, 0.427, 14.684], [0.84, 8.941, 5.074], [6.51, 8.114, 9.694], [0.145, 3.015, 11.762], [10.701, 0.576, 16.181], [1.553, 3.757, 11.48], [6.382, 10.398, 5.528], [2.355, 1.893, 7.79], [3.602, 8.192, 11.321], [4.25, 2.374, 9.527], [7.08, 4.548, 11.245], [8.192, 1.866, 5.734], [5.335, 2.381, 10.694], [2.261, 3.598, 5.805], [1.436, 7.067, 9.177], [8.988, 4.465, 5.579], [1.025, 6.767, 10.706], [8.86, 6.845, 12.201], [4.734, 2.243, 22.96], [6.085, 2.993, 16.848], [3.445, 3.996, 23.33], [6.161, 7.458, 18.104], [2.069, 3.995, 21.861], [0.947, 9.246, 21.564], [8.726, 5.738, 21.37], [8.721, 9.24, 21.369], [4.331, 2.729, 14.887], [4.731, 9.243, 22.961], [5.736, 5.39, 14.666], [6.2, 5.744, 21.563], [5.885, 7.493, 23.382], [4.934, 3.612, 19.399], [3.473, 9.244, 21.378], [6.45, 2.345, 18.765], [7.449, 7.432, 19.739], [1.187, 4.171, 17.938], [2.394, 0.484, 19.834], [8.691, 7.492, 23.322], [7.646, 0.789, 19.646], [7.698, 6.108, 17.456], [2.068, 7.496, 21.862], [10.222, 4.127, 19.457], [3.44, 0.494, 23.332], [3.815, 9.474, 19.177], [1.972, 8.705, 18.87], [4.737, 5.743, 22.958], [9.988, 7.363, 19.298], [7.32, 3.995, 21.856], [4.658, 7.422, 19.585], [11.132, 7.496, 23.386], [5.887, 3.994, 23.383], [3.443, 7.496, 23.334], [4.942, 0.95, 19.182], [2.52, 0.573, 14.804], [9.98, 9.243, 22.953], [3.477, 5.747, 21.377], [0.949, 2.246, 21.564], [6.196, 9.246, 21.566], [2.385, 4.008, 19.795], [9.981, 2.244, 22.954], [3.895, 9.729, 15.857], [1.102, 0.08, 18.094], [5.883, 0.495, 23.385], [3.328, 2.213, 19.134], [8.69, 0.496, 23.318], [11.13, 0.494, 23.382], [0.84, 7.453, 17.627], [10.121, 9.194, 17.633], [8.692, 3.997, 23.331], [10.216, 7.426, 15.805], [7.313, 0.495, 21.853], [8.723, 2.252, 21.37], [8.819, 9.16, 19.225], [0.952, 5.746, 21.569], [11.134, 3.993, 23.384], [3.186, 3.498, 17.443], [2.066, 0.495, 21.86], [9.981, 5.742, 22.956], [9.928, 6.985, 10.951], [2.052, 8.498, 16.191], [7.315, 7.495, 21.852], [7.628, 3.831, 19.659], [3.898, 5.447, 19.262], [8.653, 4.162, 15.099], [3.05, 0.273, 17.502], [3.475, 2.241, 21.378], [8.876, 5.645, 19.139], [6.197, 2.246, 21.565], [9.525, 2.175, 19.445], [10.165, 0.245, 19.578], [8.723, 6.04, 15.657], [8.762, 9.441, 15.73], [8.06, 1.109, 15.02], [10.821, 9.579, 14.035], [4.575, 4.466, 16.068], [4.694, 8.714, 17.473], [4.654, 7.229, 12.058], [5.721, 7.122, 13.861], [9.497, 2.488, 15.689], [0.809, 3.431, 16.062], [2.208, 6.004, 18.217], [2.841, 4.919, 15.093], [1.407, 7.575, 14.249], [8.741, 2.284, 17.609], [4.222, 8.015, 14.712], [6.064, 1.626, 15.274], [10.19, 5.557, 17.395], [7.445, 7.605, 14.94], [1.015, 2.134, 18.467], [7.537, 8.984, 17.664], [5.574, 0.303, 16.462], [2.322, 3.011, 14.596], [5.039, 5.784, 17.592]]}, "notes_on_the_results": {"known_limit": "Where our DFT code holds a lanthanide's 4f shell in the core, it uses pslibrary's PAW files with an added f projector. That projector was set by agreement with VASP, so a repeat in VASP isn't wholly independent. "}, "run_times": ["melt and quench of 2 cells with the learned potential PET-MAD, 64 runs (167 atoms): 2,367 to 5,759 s each on 4 vCPUs (AMD EPYC, Intel Xeon).", "r²SCAN relaxation in our DFT code, 127 runs (167 atoms): 127 to 958 s each on 16 vCPUs (AMD EPYC, Intel Xeon).", "HSE06 single point in our DFT code, 4 runs (167 atoms): 510 to 1,216 s each on 16 vCPUs (AMD EPYC, Intel Xeon)."]}